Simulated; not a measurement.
{"formula": "LiPaNS", "space_group": "R-3m", "property": "Bader charges", "method": {"name": "r²SCAN, with Bader's analysis of the density", "program": "our DFT code", "known_error": "In our tests on over 100 crystals, our DFT code's and VASP's mean charges of an element differed by 0.01 e in the median, and by about 0.3 e at most, in perchlorates, where our DFT code's match a calculation with all the electrons."}, "notes": ["A Bader charge is not an oxidation state: in a salt it's usually smaller, and in an alloy it also counts how the atoms share the space.", "Our own script averages the atoms' charges, and gives any maximum of the density on a bond between two like atoms of a non-metal or metalloid to those atoms.", "The values leave out spin–orbit coupling.", "The remaining notes are on the crystal's structure and ground state.", "Few compounds of Pa have been made, so a missing competing phase is likelier than usual.", "A partly filled 5f shell has several states in r²SCAN, and a calculation can end in one that is up to 0.1 eV per atom above the lowest, with another gap and another ranking of the magnetic orders.", "r²SCAN puts the filled 5f levels of protactinium too high and the empty ones too low, so the real gap may be much wider than r²SCAN's.", "r²SCAN can choose the wrong magnetic order, or give one to a crystal that really has none."], "caution": "The crystal's structure or ground state is in some doubt; see the notes after the results.", "values": {"mean_charges_e": {"Li": 0.87, "Pa": 2.31, "N": -1.66, "S": -1.52}, "mean_basin_volumes_Å3": {"Li": 3.4, "Pa": 18.8, "N": 13.1, "S": 31.2}}, "structure": {"cell": {"a": 3.895, "c": 30.383}, "sites": [["Li", "6c", 0, 0, 0.1944], ["Pa", "6c", 0, 0, 0.3793], ["N", "6c", 0, 0, 0.305], ["S", "6c", 0, 0, 0.1121]], "relaxed_in": "r²SCAN", "starting_structure": "a calculated one from the Alexandria database"}, "ground_state": {"method": "r²SCAN", "program": "our DFT code", "energy_above_hull_meV_per_atom": 28, "magnetic_order": "antiferromagnetic"}, "notes_on_the_results": {"notes": ["The remaining notes are on the crystal's structure and ground state.", "The ground state's moments on protactinium are the spins alone, without the orbital moments that spin–orbit coupling brings. The real moments on protactinium, and their order, may be quite different, or they may vanish."]}, "run_times": {"this_property": ["Our DFT code, r²SCAN single point with Bader charges (8 atoms, 432 k-points, spin-polarised): 94 s on 4 vCPUs (Intel Xeon)."]}}